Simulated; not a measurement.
{"formula": "CH3KN2O", "space_group": "Pbca", "property": "refractive index and optical absorption", "method": {"name": "r²SCAN+rVV10 by independent particles, moved to HSE06's gap, without excitons, local fields, phonons or spin–orbit coupling", "program": "dft", "known_error": "In our tests on 54 crystals with direct gaps over 1.2 eV, it missed the refractive index measured below the gap by 3% on average, while Abbe numbers were about a quarter too high, and absorption near the edge was often only half the measured."}, "notes": ["The onsets share the error of HSE06's gap. In our tests on 19 crystals other than halides to which it gave over 6 eV, HSE06 missed the measured gap, mostly an edge of absorption, by 0.65 eV on average, and was usually too narrow.", "The remaining notes are on the crystal's structure and ground state.", "The gap in r²SCAN+rVV10 is typically 20 to 30% too narrow, by our tests."], "values": {"refractive_index_at_long_wavelengths": 1.62, "electronic_permittivity": 2.61, "refractive_index_at_589_nm": 1.63, "refractive_index_at_589_nm_by_polarisation": {"along a": 1.65, "along b": 1.59, "along c": 1.67}, "birefringence_at_long_wavelengths": 0.074, "birefringence_at_589_nm": 0.08, "abbe_number": 49, "onset_of_direct_absorption_at_1_per_μm_eV": 6.48, "onset_above_band_gap_eV": 0.43, "onset_of_direct_absorption_at_10_per_μm_eV": 6.84, "direct_absorption_at_589_nm_per_μm": 0, "efficiency_of_an_ideal_solar_cell_0.5_μm_thick_by_direct_absorption_percent": 0.0}, "structure": {"cell": {"a": 7, "b": 7.096, "c": 13.443}, "sites": [["K", "8c", 0.1036, 0.046, 0.1913], ["C", "8c", 0.1157, 0.2124, 0.4042], ["O", "8c", 0.0365, 0.6237, 0.1229], ["N", "8c", 0.155, 0.2089, 0.5054], ["N", "8c", 0.2206, 0.1928, 0.8401], ["H", "8c", 0.108, 0.0918, 0.5422], ["H", "8c", 0.167, 0.6328, 0.8763], ["H", "8c", 0.2156, 0.7417, 0.0279]], "relaxed_in": "r²SCAN+rVV10", "starting_structure": "a calculated one from the Materials Project"}, "ground_state": {"method": "r²SCAN+rVV10", "program": "dft", "energy_above_hull_meV_per_atom": 31, "magnetic_order": "none"}, "notes_on_the_results": {"notes": ["Every transition is moved up by 1.03 eV, which makes the least direct gap 6.06 eV, as in HSE06. That is also its band gap.", "The transition across r²SCAN+rVV10's least direct gap, at Γ, is forbidden or nearly so: its Kane energy 2|p|²/m is under 0.01 eV. The first transition at that point whose mean Kane energy is 1 eV or more lies 0.79 eV higher.", "Direct absorption that is under 1 per μm, but can still matter in a thick piece, begins at the least direct gap of 6.06 eV.", "Some polarisation reaches 1 per μm at 6.36 eV, and at 6.58 eV all of them do, a spread of 0.22 eV. By axis, it is first reached at 6.58 eV along a, 6.36 eV along b and 6.52 eV along c.", "Up to 13 eV, the mean ε₂, smoothed by 0.1 eV, has peaks of 3.7 at 7.3 eV, 2.4 at 8.2 eV and 1.8 at 11.7 eV."]}, "run_times": {"this_property": ["HSE06 single point with band energies (64 atoms, 8 k-points, bands at 4 k-points): 32 s on 16 vCPUs (AMD EPYC).", "r²SCAN+rVV10 single point with independent-particle optics (64 atoms, 36 k-points, 18-point k-mesh for the optics, 287 bands, k·p interpolation between the k-points): 33 s on 16 vCPUs (AMD EPYC).", "r²SCAN+rVV10 single point with independent-particle optics (64 atoms, 36 k-points, 1 k-point for the optics, 106 empty bands): 28 s on 16 vCPUs (AMD EPYC).", "Together these used 25 vCPU-minutes."]}}